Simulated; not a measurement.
{"formula": "Co4Pd3", "space_group": "I4/mmm", "property": "magnetic moments under pressure", "method": {"name": "r²SCAN, from cells of slightly less and more volume with the shape and atoms relaxed, at 0 K", "program": "dft", "known_error": "In our tests of r²SCAN on three strongly magnetic metals, the net moment's fall with pressure was within 12% of the measured one in two of them, but three times too small in YFe₂, and in 29 crystals whose d ln m/d ln V was 1 or more, another meta-GGA found no magnetic order in half, and typically differed by a factor of two in the rest."}, "notes": ["The remaining notes are on the crystal's structure and ground state.", "r²SCAN puts the magnetic metals Cr, Fe and Co too low in energy beside many of their compounds, so one that has been made can seem unstable, most of all where that element is among its competing phases.", "r²SCAN can give a metal moments that are too large, or that the real one lacks, and can choose the wrong order."], "values": {"log_moment_slope_with_log_volume": 0.3, "hydrostatic_bulk_modulus_GPa": 192}, "structure": {"cell": {"a": 2.642, "c": 25.436}, "sites": [["Co", "4e", 0, 0, 0.1357], ["Co", "4e", 0, 0, 0.4261], ["Pd", "2a", 0, 0, 0], ["Pd", "4e", 0, 0, 0.2918]], "relaxed_in": "r²SCAN", "starting_structure": "a calculated one from the Alexandria database"}, "ground_state": {"method": "r²SCAN", "program": "dft", "energy_above_hull_meV_per_atom": 46, "magnetic_order": "ferromagnetic"}, "notes_on_the_results": {"notes": ["With 2% less and more volume (steps of 0.02 in ln V), and the shape and atoms relaxed, in the same magnetic order, the pressure changes by +4.06 and −3.64 GPa, which is a bulk modulus of 192 GPa. Each 1% of volume changes a by 0.27% and c by 0.46%.", "The integral of the spin density's size, which is 1.41 μB per atom, changes by −0.66% when squeezed and by +0.55% when stretched, so d ln m/d ln V is 0.30. The net moment changes by −0.052 and +0.043 μB per formula unit."]}, "run_times": {"this_property": ["r²SCAN relaxation in a fixed cell, 7 runs (7 atoms, 968 k-points, spin-polarised): from 17 s (2 steps) to 41 s (3 steps) on 16 vCPUs, summing to 3.2 min."]}}